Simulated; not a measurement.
{"formula": "EuCu(CO3)2", "space_group": "C2/c", "property": "Mössbauer parameters", "of": {"nucleus": "151Eu"}, "method": {"name": "r²SCAN", "program": "dft", "known_error": "In our tests its isomer shifts missed 26 measured ones by 1.3 mm/s on average, of a range of 14."}, "notes": ["The parameters are for atoms at rest. Velocities are for the γ ray of 21.54 keV. They are calculated without the U, on the structure and in the magnetic order that r²SCAN+U gave. The coupling is eQVzz, for the ground level's tabulated quadrupole moment Q of +903 mb (Stone, IAEA, INDC(NDS)-0833, 2021).", "The isomer shift is against EuF₃, from the density at the nucleus by a straight line that is fitted to the measured shifts of 26 sites. It spreads the shifts of Eu(II) about half as widely again as they are measured. For Eu(III) it has held only in oxides and a fluoride. Beside Cl and Br, r²SCAN left that ion partly divalent, and its shift 4 mm/s too low. We haven't compared this nucleus's calculated couplings with measured ones.", "Spin–orbit coupling is left out, which can move the gradients at and beside Eu. In our tests it moved some heavy elements' by next to nothing, and Bi's in Bi₂Se₃ by over half.", "The gradients are those of the magnetic state, whose order, uneven filling of the orbitals or slight distortion can give a site a gradient or an asymmetry that the structure's symmetry forbids.", "In a metal, Eu that is really trivalent or of intermediate valence can come out too nearly divalent, with a shift that is several mm/s too low.", "The remaining notes are on the crystal's structure and ground state.", "r²SCAN can make the volume of a compound of divalent Eu 5% too small. It also binds trivalent Eu too weakly, by about 0.6 eV for each Eu atom beyond its usual error, in our test against measurement.", "r²SCAN+U can choose the wrong magnetic order, or give one to a crystal that really has none."], "caution": "The crystal's structure or ground state is in some doubt; see the notes after the results.", "values": {"sites": {"Eu": {"isomer_shift_mm_per_s": -6.5, "quadrupole_coupling_mm_per_s": null}}}, "structure": {"cell": {"a": 10.072, "b": 7.689, "c": 6.977, "beta": 123.62}, "sites": [["Eu", "4e", 0, 0.1897, 0.25], ["Cu", "4e", 0, 0.7025, 0.25], ["C", "8f", 0.2378, 0.4419, 0.1344], ["O", "8f", 0.1189, 0.0781, 0.6894], ["O", "8f", 0.1358, 0.3166, 0.0737], ["O", "8f", 0.2005, 0.4188, 0.5174]], "relaxed_in": "r²SCAN+U (U = 3 eV on Cu)", "starting_structure": "a guess, made by putting other elements into another crystal's structure, and relaxing or resizing it with learned potentials"}, "ground_state": {"method": "r²SCAN+U", "program": "dft", "energy_above_hull_meV_per_atom": 0, "magnetic_order": "ferrimagnetic"}, "notes_on_the_results": {"notes": ["At Eu the calculation gives a quadrupole coupling eQVzz of +10.60 mm/s, from Vzz = +8.44 at 76° to its shortest bond (to O) and η = 0.58, with Vzz in 10²¹ V/m².", "No quadrupole coupling is given as a value, since the f shell isn't half full, and this calculation can't be relied on for which of its orbitals are filled.", "No hyperfine field is given, since in our tests at Eu and Gd its contact part was 3 to 8 times the whole measured field.", "The remaining notes are on the crystal's structure and ground state.", "The lowest calculated mixture of competing phases rests on the fitted energy of Cu, with which that metal's compounds are usually off by 0.1 eV for each of its atoms, and seldom by over 0.3. Alloys and other metal-rich compounds of Cu are left out in r²SCAN+U, and one of them might lower the mixture.", "Its Eu has a moment of about 6 μB, which marks it as trivalent, or nearly so. The real trivalent ion has no moment in its ground state, since its orbital moment, which is left out here, cancels its spin. r²SCAN+U also puts its one empty majority-spin 4f level at or just above the Fermi level, which closes any real gap or makes it far too narrow.", "The electrons with a U may settle in several states, and this is the lowest that a search found in this cell.", "r²SCAN puts europium's filled 4f states too high, which often closes a gap, and then makes its magnetic order unreliable. In that functional the crystal's electrons nearly fill whole bands, so the real one may well be a semiconductor."]}, "run_times": {"this_property": ["r²SCAN single point (20 atoms, 48 k-points, spin-polarised): 2.2 min on 4 vCPUs (Intel Xeon).", "r²SCAN single point (20 atoms, 392 k-points, spin-polarised): 3.1 min on 16 vCPUs (Intel Xeon).", "r²SCAN single point with electric field gradients, 2 runs (20 atoms, spin-polarised): 3.8 min (392 k-points) and 5.3 min (900 k-points) on 16 vCPUs (Intel Xeon).", "Together these used 3.4 vCPU-hours."]}}